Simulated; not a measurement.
{"series": "interstitial H in a stack of amorphous SiO₂ on β-Ga₂O₃(-201), by its depth at interface 2, β-Ga₂O₃(-201) over amorphous SiO₂", "what_changes": "its depth, and with it the local bonds and strain, and the potential of any built-in field, which in a glass is an accident of this small cell", "about": "These values are gathered from the members' own records, and the series may have further members that aren't given here. A pair of members is compared in the methods that have both. The methods disagree on it if two put it in opposite orders, each by more than any stated margin, and it's otherwise too close to tell if one is within that margin. Signs are counted likewise. A percentage is null where the mean size is within the margin. Agreement between methods doesn't show that they're right.", "quantities": [{"quantity": "the formation energy of charge 0, in eV, with atoms exchanged with their elements", "methods_and_checks": ["Plane-wave PAW DFT, with waves that fade out about a cutoff of 510 eV and end at 561, the one k-point (¼, ¼, ¼) and 0.01 eV of Gaussian smearing. The meta-GGA r²SCAN and the screened hybrid HSE06 each relaxed all the atoms, at a fixed lattice. Each cell is a periodic stack of 200 to 350 atoms or so, and a charge's images are corrected for in a model of layered dielectrics. Each charge has the lowest form that a search found near that site with the charge kept at the defect. Where a level lies outside the stack's gap, one of its charges is only metastable, and may lie several eV over a form that gives its carrier to the bands. A layer's band edges are calculated apart, in the same functional on a k-mesh, and lined up by the potential at its inner atoms. They are the bulk material's, and lack a thin layer's confinement, though a monolayer's are those of the lone sheet. A crystal's have r²SCAN's shift from spin–orbit coupling, which nothing else has, and a glass's lie in the tails of its bands. Against 10 measured levels of dangling bonds at Si and SiC under SiO₂, HSE06 was 0.58 eV off on average (28% of the gap). That failed our check, as it did no better between like cases than predicting no change. On Si its +1/0 levels were on average 0.31 eV too low (28%), and its 0/−1 levels 0.13 eV too high (12%). On SiC those of a C adatom over a second-layer C, which may not be the measured centre, were 2.01 eV too high (62%). Against 46 measured levels of main-group defects in bulk crystals, placed in the middle of such stacks' channels, HSE06 gave a value for 43, and was 0.13 eV off on average (7% of the gap). That missed our marks, but beat predicting no change between like cases. Against 24 measured levels of transition metals placed likewise, HSE06 was 0.18 eV off on average (13% of the gap). That passed our check. Against 9 measured levels in insulators, which are less surely assigned, HSE06 gave a value for 7, and was 0.54 eV off on average (8% of the insulator's calculated gap), mostly too low. That missed our marks, but beat predicting no change between like cases. Against 36 measured valence offsets at insulators, HSE06 was 0.73 eV off on average (36% of their size), mostly too low. That missed our marks, but beat predicting no change between like cases. HSE06's isotropic hyperfine couplings were a median of 22% from 9 measured ones. That missed our marks, but beat predicting no change between like cases. On amorphous SiO₂ on β-Ga₂O₃(-201): In HSE06 the clean stack has filled states on O up to 0.4 eV over the crystal's valence edge, which can take a hole from a defect."], "members": [{"member": "5.9 Å into the amorphous SiO₂ from interface 2, β-Ga₂O₃(-201) over amorphous SiO₂ (started beside O212)", "note": "In HSE06 these atoms have left their sites in the clean stack, by up to 2.0 Å: in charge −1, O210. The energies and levels of such a charge include that rearrangement. A cell of twice the area moves HSE06's energy of charge −1 by +0.28 eV, so the values aren't converged to better than that.", "HSE06": 2.31, "HISS": 2.29, "r²SCAN": 2.25}, {"member": "1.6 Å into the amorphous SiO₂ from interface 2, β-Ga₂O₃(-201) over amorphous SiO₂ (started beside O148)", "note": "In charge −1 the atoms ended in different forms in HSE06 and r²SCAN, so part of their difference is one of structure. In HSE06's charge 0 the H is no atom or hydride, but still a proton on an anion, and each electron beyond charge +1 lies on the stack's own atoms beside it. A cell of twice the area moves HSE06's energy of charge +1 by +0.18 eV, so the values aren't converged to better than that.", "HSE06": 2.07, "HISS": 2.11, "r²SCAN": 1.95}, {"member": "1.6 Å into the amorphous SiO₂ from interface 2, β-Ga₂O₃(-201) over amorphous SiO₂ (started beside O130)", "note": "In HSE06's charge 0 the H is no atom or hydride, but still a proton on an anion, and each electron beyond charge +1 lies on the stack's own atoms beside it.", "HSE06": 2.07, "HISS": 2.11, "r²SCAN": 1.95}, {"member": "1.5 Å into the amorphous SiO₂ from interface 2, β-Ga₂O₃(-201) over amorphous SiO₂ (started beside O199)", "note": "In HSE06's charge 0 the H is no atom or hydride, but still a proton on an anion, and each electron beyond charge +1 lies on the stack's own atoms beside it.", "HSE06": 1.11, "HISS": 1.13, "r²SCAN": 1.08}, {"member": "0.1 Å into the β-Ga₂O₃ from interface 2, β-Ga₂O₃(-201) over amorphous SiO₂ (started beside O186)", "note": "In HSE06's charge 0 the H is no atom or hydride, but still a proton on an anion, and each electron beyond charge +1 lies on the stack's own atoms beside it.", "HSE06": 1.17, "HISS": 1.24, "r²SCAN": 1.14}, {"member": "5.2 Å into the β-Ga₂O₃ from interface 2, β-Ga₂O₃(-201) over amorphous SiO₂ (started beside O105)", "note": "In HSE06's charge 0 the H is no atom or hydride, but still a proton on an anion, and each electron beyond charge +1 lies on the stack's own atoms beside it.", "HSE06": 1.88, "HISS": 2.12}, {"member": "5.2 Å into the β-Ga₂O₃ from interface 2, β-Ga₂O₃(-201) over amorphous SiO₂ (started beside O63)", "note": "In HSE06's charge 0 the H is no atom or hydride, but still a proton on an anion, and each electron beyond charge +1 lies on the stack's own atoms beside it.", "HSE06": 1.88, "HISS": 2.12}], "agreement": {"margin": 0.05, "all methods": {"on_each_member's_sign": {"agree": 7, "disagree": 0}, "on_each_pair's_order": {"agree": 15, "disagree": 0, "too_close_to_tell": 6}}, "HISS against HSE06": {"on_each_member's_sign": {"agree": 7, "disagree": 0}, "on_each_pair's_order": {"agree": 15, "disagree": 0, "too_close_to_tell": 6}, "mean_difference": 0.09, "mean_absolute_difference_as_percent_of_the_mean_size": 5.4, "mean_absolute_difference_in_changes_between_members_as_percent_of_their_mean_size": 22.4}, "r²SCAN against HSE06": {"on_each_member's_sign": {"agree": 5, "disagree": 0}, "on_each_pair's_order": {"agree": 9, "disagree": 0, "too_close_to_tell": 1}, "mean_difference": -0.072, "mean_absolute_difference_as_percent_of_the_mean_size": 4.1, "mean_absolute_difference_in_changes_between_members_as_percent_of_their_mean_size": 8.2}}}, {"quantity": "the level 0/−1, in eV over the valence edge of β-Ga₂O₃", "methods_and_checks": ["Plane-wave PAW DFT, with waves that fade out about a cutoff of 510 eV and end at 561, the one k-point (¼, ¼, ¼) and 0.01 eV of Gaussian smearing. The meta-GGA r²SCAN and the screened hybrid HSE06 each relaxed all the atoms, at a fixed lattice. Each cell is a periodic stack of 200 to 350 atoms or so, and a charge's images are corrected for in a model of layered dielectrics. Each charge has the lowest form that a search found near that site with the charge kept at the defect. Where a level lies outside the stack's gap, one of its charges is only metastable, and may lie several eV over a form that gives its carrier to the bands. A layer's band edges are calculated apart, in the same functional on a k-mesh, and lined up by the potential at its inner atoms. They are the bulk material's, and lack a thin layer's confinement, though a monolayer's are those of the lone sheet. A crystal's have r²SCAN's shift from spin–orbit coupling, which nothing else has, and a glass's lie in the tails of its bands. Against 10 measured levels of dangling bonds at Si and SiC under SiO₂, HSE06 was 0.58 eV off on average (28% of the gap). That failed our check, as it did no better between like cases than predicting no change. On Si its +1/0 levels were on average 0.31 eV too low (28%), and its 0/−1 levels 0.13 eV too high (12%). On SiC those of a C adatom over a second-layer C, which may not be the measured centre, were 2.01 eV too high (62%). Against 46 measured levels of main-group defects in bulk crystals, placed in the middle of such stacks' channels, HSE06 gave a value for 43, and was 0.13 eV off on average (7% of the gap). That missed our marks, but beat predicting no change between like cases. Against 24 measured levels of transition metals placed likewise, HSE06 was 0.18 eV off on average (13% of the gap). That passed our check. Against 9 measured levels in insulators, which are less surely assigned, HSE06 gave a value for 7, and was 0.54 eV off on average (8% of the insulator's calculated gap), mostly too low. That missed our marks, but beat predicting no change between like cases. Against 36 measured valence offsets at insulators, HSE06 was 0.73 eV off on average (36% of their size), mostly too low. That missed our marks, but beat predicting no change between like cases. HSE06's isotropic hyperfine couplings were a median of 22% from 9 measured ones. That missed our marks, but beat predicting no change between like cases. On amorphous SiO₂ on β-Ga₂O₃(-201): In HSE06 the clean stack has filled states on O up to 0.4 eV over the crystal's valence edge, which can take a hole from a defect."], "members": [{"member": "in charge 0, 5.9 Å into the amorphous SiO₂ from interface 2, β-Ga₂O₃(-201) over amorphous SiO₂; in charge −1, 5.8 Å into the amorphous SiO₂ from interface 2, β-Ga₂O₃(-201) over amorphous SiO₂ (started beside O212)", "note": "In HSE06 these two charges are never the lowest together. In HSE06 these atoms have left their sites in the clean stack, by up to 2.0 Å: in charge −1, O210. The energies and levels of such a charge include that rearrangement. A cell of twice the area moves HSE06's energy of charge −1 by +0.28 eV, so the values aren't converged to better than that.", "HSE06": 1.73, "HISS": 2.33, "TASK": 1.12, "r²SCAN": 0.83}, {"member": "in charge 0, 1.6 Å into the amorphous SiO₂ from interface 2, β-Ga₂O₃(-201) over amorphous SiO₂; in charge −1, 1.1 Å into the amorphous SiO₂ from interface 2, β-Ga₂O₃(-201) over amorphous SiO₂ (started beside O130)", "note": "In HSE06 these two charges are never the lowest together. In HSE06's charge 0 the H is no atom or hydride, but still a proton on an anion, and each electron beyond charge +1 lies on the stack's own atoms beside it.", "HSE06": 1.93, "HISS": 2.59, "TASK": 0.8, "r²SCAN": 1.08}, {"member": "in charge 0, 1.5 Å into the amorphous SiO₂ from interface 2, β-Ga₂O₃(-201) over amorphous SiO₂; in charge −1, 1.1 Å into the amorphous SiO₂ from interface 2, β-Ga₂O₃(-201) over amorphous SiO₂ (started beside O199)", "note": "In HSE06 these two charges are never the lowest together. In HSE06's charge 0 the H is no atom or hydride, but still a proton on an anion, and each electron beyond charge +1 lies on the stack's own atoms beside it.", "HSE06": 2.9, "HISS": 3.57, "TASK": 1.93, "r²SCAN": 1.94}, {"member": "in charge 0, 1.6 Å into the amorphous SiO₂ from interface 2, β-Ga₂O₃(-201) over amorphous SiO₂; in charge −1, 0.9 Å into the amorphous SiO₂ from interface 2, β-Ga₂O₃(-201) over amorphous SiO₂ (started beside O148)", "note": "In HSE06 these two charges are never the lowest together. In charge −1 the atoms ended in different forms in HSE06 and r²SCAN, so part of their difference is one of structure. In HSE06's charge 0 the H is no atom or hydride, but still a proton on an anion, and each electron beyond charge +1 lies on the stack's own atoms beside it. A cell of twice the area moves HSE06's energy of charge +1 by +0.18 eV, so the values aren't converged to better than that.", "HSE06": 1.96, "HISS": 2.55, "TASK": 1.04, "r²SCAN": 1.09}, {"member": "in charge 0, 0.1 Å into the β-Ga₂O₃ from interface 2, β-Ga₂O₃(-201) over amorphous SiO₂; in charge −1, 1.1 Å into the amorphous SiO₂ from interface 2, β-Ga₂O₃(-201) over amorphous SiO₂ (started beside O186)", "note": "In HSE06 these two charges are never the lowest together. In HSE06's charge 0 the H is no atom or hydride, but still a proton on an anion, and each electron beyond charge +1 lies on the stack's own atoms beside it.", "HSE06": 2.83, "HISS": 3.46, "TASK": 1.68, "r²SCAN": 1.88}, {"member": "in charge 0, 5.2 Å into the β-Ga₂O₃ from interface 2, β-Ga₂O₃(-201) over amorphous SiO₂; in charge −1, 4.6 Å into the β-Ga₂O₃ from interface 2, β-Ga₂O₃(-201) over amorphous SiO₂ (started beside O105)", "note": "In HSE06 these two charges are never the lowest together. In HSE06's charge 0 the H is no atom or hydride, but still a proton on an anion, and each electron beyond charge +1 lies on the stack's own atoms beside it.", "HSE06": 3.21, "HISS": 3.75, "TASK": 2.36}, {"member": "in charge 0, 5.2 Å into the β-Ga₂O₃ from interface 2, β-Ga₂O₃(-201) over amorphous SiO₂; in charge −1, 4.6 Å into the β-Ga₂O₃ from interface 2, β-Ga₂O₃(-201) over amorphous SiO₂ (started beside O63)", "note": "In HSE06 these two charges are never the lowest together. In HSE06's charge 0 the H is no atom or hydride, but still a proton on an anion, and each electron beyond charge +1 lies on the stack's own atoms beside it.", "HSE06": 3.21, "HISS": 3.75, "TASK": 2.36}], "agreement": {"margin": 0.05, "HISS against HSE06": {"on_each_member's_sign": {"agree": 7, "disagree": 0}, "on_each_pair's_order": {"agree": 19, "disagree": 0, "too_close_to_tell": 2}, "mean_difference": 0.604, "mean_absolute_difference_as_percent_of_the_mean_size": 23.8, "mean_absolute_difference_in_changes_between_members_as_percent_of_their_mean_size": 8.4}, "TASK against HSE06": {"on_each_member's_sign": {"agree": 7, "disagree": 0}, "on_each_pair's_order": {"agree": 17, "disagree": 2, "too_close_to_tell": 2}, "mean_difference": -0.926, "mean_absolute_difference_as_percent_of_the_mean_size": 36.5, "mean_absolute_difference_in_changes_between_members_as_percent_of_their_mean_size": 29.0}, "r²SCAN against HSE06": {"on_each_member's_sign": {"agree": 5, "disagree": 0}, "on_each_pair's_order": {"agree": 9, "disagree": 0, "too_close_to_tell": 1}, "mean_difference": -0.906, "mean_absolute_difference_as_percent_of_the_mean_size": 39.9, "mean_absolute_difference_in_changes_between_members_as_percent_of_their_mean_size": 9.3}}}, {"quantity": "the formation energy of charge −1, in eV, with atoms exchanged with their elements and the Fermi level at the valence edge of β-Ga₂O₃", "methods_and_checks": ["Plane-wave PAW DFT, with waves that fade out about a cutoff of 510 eV and end at 561, the one k-point (¼, ¼, ¼) and 0.01 eV of Gaussian smearing. The meta-GGA r²SCAN and the screened hybrid HSE06 each relaxed all the atoms, at a fixed lattice. Each cell is a periodic stack of 200 to 350 atoms or so, and a charge's images are corrected for in a model of layered dielectrics. Each charge has the lowest form that a search found near that site with the charge kept at the defect. Where a level lies outside the stack's gap, one of its charges is only metastable, and may lie several eV over a form that gives its carrier to the bands. A layer's band edges are calculated apart, in the same functional on a k-mesh, and lined up by the potential at its inner atoms. They are the bulk material's, and lack a thin layer's confinement, though a monolayer's are those of the lone sheet. A crystal's have r²SCAN's shift from spin–orbit coupling, which nothing else has, and a glass's lie in the tails of its bands. Against 10 measured levels of dangling bonds at Si and SiC under SiO₂, HSE06 was 0.58 eV off on average (28% of the gap). That failed our check, as it did no better between like cases than predicting no change. On Si its +1/0 levels were on average 0.31 eV too low (28%), and its 0/−1 levels 0.13 eV too high (12%). On SiC those of a C adatom over a second-layer C, which may not be the measured centre, were 2.01 eV too high (62%). Against 46 measured levels of main-group defects in bulk crystals, placed in the middle of such stacks' channels, HSE06 gave a value for 43, and was 0.13 eV off on average (7% of the gap). That missed our marks, but beat predicting no change between like cases. Against 24 measured levels of transition metals placed likewise, HSE06 was 0.18 eV off on average (13% of the gap). That passed our check. Against 9 measured levels in insulators, which are less surely assigned, HSE06 gave a value for 7, and was 0.54 eV off on average (8% of the insulator's calculated gap), mostly too low. That missed our marks, but beat predicting no change between like cases. Against 36 measured valence offsets at insulators, HSE06 was 0.73 eV off on average (36% of their size), mostly too low. That missed our marks, but beat predicting no change between like cases. HSE06's isotropic hyperfine couplings were a median of 22% from 9 measured ones. That missed our marks, but beat predicting no change between like cases. On amorphous SiO₂ on β-Ga₂O₃(-201): In HSE06 the clean stack has filled states on O up to 0.4 eV over the crystal's valence edge, which can take a hole from a defect."], "members": [{"member": "5.8 Å into the amorphous SiO₂ from interface 2, β-Ga₂O₃(-201) over amorphous SiO₂ (started beside O212)", "note": "In HSE06 these atoms have left their sites in the clean stack, by up to 2.0 Å: in charge −1, O210. The energies and levels of such a charge include that rearrangement. A cell of twice the area moves HSE06's energy of charge −1 by +0.28 eV, so the values aren't converged to better than that.", "HSE06": 4.04, "HISS": 4.62, "r²SCAN": 3.07}, {"member": "1.1 Å into the amorphous SiO₂ from interface 2, β-Ga₂O₃(-201) over amorphous SiO₂ (started beside O186)", "note": "In HSE06's charge 0 the H is no atom or hydride, but still a proton on an anion, and each electron beyond charge +1 lies on the stack's own atoms beside it.", "HSE06": 4.0, "HISS": 4.7, "r²SCAN": 3.02}, {"member": "1.1 Å into the amorphous SiO₂ from interface 2, β-Ga₂O₃(-201) over amorphous SiO₂ (started beside O199)", "note": "In HSE06's charge 0 the H is no atom or hydride, but still a proton on an anion, and each electron beyond charge +1 lies on the stack's own atoms beside it.", "HSE06": 4.01, "HISS": 4.7, "r²SCAN": 3.02}, {"member": "1.1 Å into the amorphous SiO₂ from interface 2, β-Ga₂O₃(-201) over amorphous SiO₂ (started beside O130)", "note": "In HSE06's charge 0 the H is no atom or hydride, but still a proton on an anion, and each electron beyond charge +1 lies on the stack's own atoms beside it.", "HSE06": 4.0, "HISS": 4.7, "r²SCAN": 3.03}, {"member": "0.9 Å into the amorphous SiO₂ from interface 2, β-Ga₂O₃(-201) over amorphous SiO₂ (started beside O148)", "note": "In charge −1 the atoms ended in different forms in HSE06 and r²SCAN, so part of their difference is one of structure. In HSE06's charge 0 the H is no atom or hydride, but still a proton on an anion, and each electron beyond charge +1 lies on the stack's own atoms beside it. A cell of twice the area moves HSE06's energy of charge +1 by +0.18 eV, so the values aren't converged to better than that.", "HSE06": 4.03, "HISS": 4.66, "r²SCAN": 3.03}, {"member": "4.6 Å into the β-Ga₂O₃ from interface 2, β-Ga₂O₃(-201) over amorphous SiO₂ (started beside O105)", "note": "In HSE06's charge 0 the H is no atom or hydride, but still a proton on an anion, and each electron beyond charge +1 lies on the stack's own atoms beside it.", "HSE06": 5.08, "HISS": 5.86, "r²SCAN": 4.14}, {"member": "4.6 Å into the β-Ga₂O₃ from interface 2, β-Ga₂O₃(-201) over amorphous SiO₂ (started beside O63)", "note": "In HSE06's charge 0 the H is no atom or hydride, but still a proton on an anion, and each electron beyond charge +1 lies on the stack's own atoms beside it.", "HSE06": 5.09, "HISS": 5.86, "r²SCAN": 4.14}], "agreement": {"margin": 0.05, "all methods": {"on_each_member's_sign": {"agree": 7, "disagree": 0}, "on_each_pair's_order": {"agree": 10, "disagree": 0, "too_close_to_tell": 11}}, "HISS against HSE06": {"on_each_member's_sign": {"agree": 7, "disagree": 0}, "on_each_pair's_order": {"agree": 10, "disagree": 0, "too_close_to_tell": 11}, "mean_difference": 0.693, "mean_absolute_difference_as_percent_of_the_mean_size": 16.0, "mean_absolute_difference_in_changes_between_members_as_percent_of_their_mean_size": 16.3}, "r²SCAN against HSE06": {"on_each_member's_sign": {"agree": 7, "disagree": 0}, "on_each_pair's_order": {"agree": 10, "disagree": 0, "too_close_to_tell": 11}, "mean_difference": -0.971, "mean_absolute_difference_as_percent_of_the_mean_size": 22.5, "mean_absolute_difference_in_changes_between_members_as_percent_of_their_mean_size": 4.9}}}, {"quantity": "the level +1/0, in eV over the valence edge of β-Ga₂O₃", "methods_and_checks": ["Plane-wave PAW DFT, with waves that fade out about a cutoff of 510 eV and end at 561, the one k-point (¼, ¼, ¼) and 0.01 eV of Gaussian smearing. The meta-GGA r²SCAN and the screened hybrid HSE06 each relaxed all the atoms, at a fixed lattice. Each cell is a periodic stack of 200 to 350 atoms or so, and a charge's images are corrected for in a model of layered dielectrics. Each charge has the lowest form that a search found near that site with the charge kept at the defect. Where a level lies outside the stack's gap, one of its charges is only metastable, and may lie several eV over a form that gives its carrier to the bands. A layer's band edges are calculated apart, in the same functional on a k-mesh, and lined up by the potential at its inner atoms. They are the bulk material's, and lack a thin layer's confinement, though a monolayer's are those of the lone sheet. A crystal's have r²SCAN's shift from spin–orbit coupling, which nothing else has, and a glass's lie in the tails of its bands. Against 10 measured levels of dangling bonds at Si and SiC under SiO₂, HSE06 was 0.58 eV off on average (28% of the gap). That failed our check, as it did no better between like cases than predicting no change. On Si its +1/0 levels were on average 0.31 eV too low (28%), and its 0/−1 levels 0.13 eV too high (12%). On SiC those of a C adatom over a second-layer C, which may not be the measured centre, were 2.01 eV too high (62%). Against 46 measured levels of main-group defects in bulk crystals, placed in the middle of such stacks' channels, HSE06 gave a value for 43, and was 0.13 eV off on average (7% of the gap). That missed our marks, but beat predicting no change between like cases. Against 24 measured levels of transition metals placed likewise, HSE06 was 0.18 eV off on average (13% of the gap). That passed our check. Against 9 measured levels in insulators, which are less surely assigned, HSE06 gave a value for 7, and was 0.54 eV off on average (8% of the insulator's calculated gap), mostly too low. That missed our marks, but beat predicting no change between like cases. Against 36 measured valence offsets at insulators, HSE06 was 0.73 eV off on average (36% of their size), mostly too low. That missed our marks, but beat predicting no change between like cases. HSE06's isotropic hyperfine couplings were a median of 22% from 9 measured ones. That missed our marks, but beat predicting no change between like cases. On amorphous SiO₂ on β-Ga₂O₃(-201): In HSE06 the clean stack has filled states on O up to 0.4 eV over the crystal's valence edge, which can take a hole from a defect."], "members": [{"member": "in charge +1, 4.5 Å into the amorphous SiO₂ from interface 2, β-Ga₂O₃(-201) over amorphous SiO₂; in charge 0, 5.9 Å into the amorphous SiO₂ from interface 2, β-Ga₂O₃(-201) over amorphous SiO₂ (started beside O212)", "note": "In HSE06 these two charges are never the lowest together. In HSE06 these atoms have left their sites in the clean stack, by up to 2.0 Å: in charge −1, O210. The energies and levels of such a charge include that rearrangement. A cell of twice the area moves HSE06's energy of charge −1 by +0.28 eV, so the values aren't converged to better than that.", "HSE06": 5.11, "HISS": 5.74, "TASK": 4.14, "r²SCAN": 4.13}, {"member": "in charge +1, 1.5 Å into the amorphous SiO₂ from interface 2, β-Ga₂O₃(-201) over amorphous SiO₂; in charge 0, 1.5 Å into the amorphous SiO₂ from interface 2, β-Ga₂O₃(-201) over amorphous SiO₂ (started beside O199)", "note": "In HSE06 these two charges are never the lowest together. In HSE06's charge 0 the H is no atom or hydride, but still a proton on an anion, and each electron beyond charge +1 lies on the stack's own atoms beside it.", "HSE06": 4.57, "HISS": 5.32, "TASK": 3.86, "r²SCAN": 3.57}, {"member": "in charge +1, 0.4 Å into the β-Ga₂O₃ from interface 2, β-Ga₂O₃(-201) over amorphous SiO₂; in charge 0, 1.6 Å into the amorphous SiO₂ from interface 2, β-Ga₂O₃(-201) over amorphous SiO₂ (started beside O148)", "note": "In HSE06 these two charges are never the lowest together. In charge −1 the atoms ended in different forms in HSE06 and r²SCAN, so part of their difference is one of structure. In HSE06's charge 0 the H is no atom or hydride, but still a proton on an anion, and each electron beyond charge +1 lies on the stack's own atoms beside it. A cell of twice the area moves HSE06's energy of charge +1 by +0.18 eV, so the values aren't converged to better than that.", "HSE06": 5.77, "HISS": 6.37, "TASK": 5.89, "r²SCAN": 4.73}, {"member": "in charge +1, 0.5 Å into the β-Ga₂O₃ from interface 2, β-Ga₂O₃(-201) over amorphous SiO₂; in charge 0, 1.6 Å into the amorphous SiO₂ from interface 2, β-Ga₂O₃(-201) over amorphous SiO₂ (started beside O130)", "note": "In HSE06 these two charges are never the lowest together. In HSE06's charge 0 the H is no atom or hydride, but still a proton on an anion, and each electron beyond charge +1 lies on the stack's own atoms beside it.", "HSE06": 6.29, "HISS": 7.06, "TASK": 5.86, "r²SCAN": 5.25}, {"member": "in charge +1, 0.5 Å into the β-Ga₂O₃ from interface 2, β-Ga₂O₃(-201) over amorphous SiO₂; in charge 0, 0.1 Å into the β-Ga₂O₃ from interface 2, β-Ga₂O₃(-201) over amorphous SiO₂ (started beside O186)", "note": "In HSE06 these two charges are never the lowest together. In HSE06's charge 0 the H is no atom or hydride, but still a proton on an anion, and each electron beyond charge +1 lies on the stack's own atoms beside it.", "HSE06": 5.39, "HISS": 6.19, "TASK": 4.99, "r²SCAN": 4.44}, {"member": "in charge +1, 4.2 Å into the β-Ga₂O₃ from interface 2, β-Ga₂O₃(-201) over amorphous SiO₂; in charge 0, 5.2 Å into the β-Ga₂O₃ from interface 2, β-Ga₂O₃(-201) over amorphous SiO₂ (started beside O105)", "note": "In HSE06 these two charges are never the lowest together. In HSE06's charge 0 the H is no atom or hydride, but still a proton on an anion, and each electron beyond charge +1 lies on the stack's own atoms beside it.", "HSE06": 4.7, "HISS": 5.61, "TASK": 4.27}, {"member": "in charge +1, 5.1 Å into the β-Ga₂O₃ from interface 2, β-Ga₂O₃(-201) over amorphous SiO₂; in charge 0, 5.2 Å into the β-Ga₂O₃ from interface 2, β-Ga₂O₃(-201) over amorphous SiO₂ (started beside O63)", "note": "In HSE06 these two charges are never the lowest together. In HSE06's charge 0 the H is no atom or hydride, but still a proton on an anion, and each electron beyond charge +1 lies on the stack's own atoms beside it.", "HSE06": 4.6, "HISS": 5.54, "TASK": 4.17}], "agreement": {"margin": 0.05, "HISS against HSE06": {"on_each_member's_sign": {"agree": 7, "disagree": 0}, "on_each_pair's_order": {"agree": 20, "disagree": 0, "too_close_to_tell": 1}, "mean_difference": 0.771, "mean_absolute_difference_as_percent_of_the_mean_size": 14.8, "mean_absolute_difference_in_changes_between_members_as_percent_of_their_mean_size": 19.9}, "TASK against HSE06": {"on_each_member's_sign": {"agree": 7, "disagree": 0}, "on_each_pair's_order": {"agree": 17, "disagree": 1, "too_close_to_tell": 3}, "mean_difference": -0.464, "mean_absolute_difference_as_percent_of_the_mean_size": 9.6, "mean_absolute_difference_in_changes_between_members_as_percent_of_their_mean_size": 47.5}, "r²SCAN against HSE06": {"on_each_member's_sign": {"agree": 5, "disagree": 0}, "on_each_pair's_order": {"agree": 10, "disagree": 0}, "mean_difference": -1.0, "mean_absolute_difference_as_percent_of_the_mean_size": 18.5, "mean_absolute_difference_in_changes_between_members_as_percent_of_their_mean_size": 5.9}}}, {"quantity": "the level +1/−1, in eV over the valence edge of β-Ga₂O₃", "methods_and_checks": ["Plane-wave PAW DFT, with waves that fade out about a cutoff of 510 eV and end at 561, the one k-point (¼, ¼, ¼) and 0.01 eV of Gaussian smearing. The meta-GGA r²SCAN and the screened hybrid HSE06 each relaxed all the atoms, at a fixed lattice. Each cell is a periodic stack of 200 to 350 atoms or so, and a charge's images are corrected for in a model of layered dielectrics. Each charge has the lowest form that a search found near that site with the charge kept at the defect. Where a level lies outside the stack's gap, one of its charges is only metastable, and may lie several eV over a form that gives its carrier to the bands. A layer's band edges are calculated apart, in the same functional on a k-mesh, and lined up by the potential at its inner atoms. They are the bulk material's, and lack a thin layer's confinement, though a monolayer's are those of the lone sheet. A crystal's have r²SCAN's shift from spin–orbit coupling, which nothing else has, and a glass's lie in the tails of its bands. Against 10 measured levels of dangling bonds at Si and SiC under SiO₂, HSE06 was 0.58 eV off on average (28% of the gap). That failed our check, as it did no better between like cases than predicting no change. On Si its +1/0 levels were on average 0.31 eV too low (28%), and its 0/−1 levels 0.13 eV too high (12%). On SiC those of a C adatom over a second-layer C, which may not be the measured centre, were 2.01 eV too high (62%). Against 46 measured levels of main-group defects in bulk crystals, placed in the middle of such stacks' channels, HSE06 gave a value for 43, and was 0.13 eV off on average (7% of the gap). That missed our marks, but beat predicting no change between like cases. Against 24 measured levels of transition metals placed likewise, HSE06 was 0.18 eV off on average (13% of the gap). That passed our check. Against 9 measured levels in insulators, which are less surely assigned, HSE06 gave a value for 7, and was 0.54 eV off on average (8% of the insulator's calculated gap), mostly too low. That missed our marks, but beat predicting no change between like cases. Against 36 measured valence offsets at insulators, HSE06 was 0.73 eV off on average (36% of their size), mostly too low. That missed our marks, but beat predicting no change between like cases. HSE06's isotropic hyperfine couplings were a median of 22% from 9 measured ones. That missed our marks, but beat predicting no change between like cases. On amorphous SiO₂ on β-Ga₂O₃(-201): In HSE06 the clean stack has filled states on O up to 0.4 eV over the crystal's valence edge, which can take a hole from a defect."], "members": [{"member": "in charge +1, 4.5 Å into the amorphous SiO₂ from interface 2, β-Ga₂O₃(-201) over amorphous SiO₂; in charge −1, 5.8 Å into the amorphous SiO₂ from interface 2, β-Ga₂O₃(-201) over amorphous SiO₂ (started beside O212)", "note": "In HSE06 these atoms have left their sites in the clean stack, by up to 2.0 Å: in charge −1, O210. The energies and levels of such a charge include that rearrangement. A cell of twice the area moves HSE06's energy of charge −1 by +0.28 eV, so the values aren't converged to better than that.", "HSE06": 3.42, "HISS": 4.03, "TASK": 2.63, "r²SCAN": 2.48}, {"member": "in charge +1, 1.5 Å into the amorphous SiO₂ from interface 2, β-Ga₂O₃(-201) over amorphous SiO₂; in charge −1, 1.1 Å into the amorphous SiO₂ from interface 2, β-Ga₂O₃(-201) over amorphous SiO₂ (started beside O199)", "note": "In HSE06's charge 0 the H is no atom or hydride, but still a proton on an anion, and each electron beyond charge +1 lies on the stack's own atoms beside it.", "HSE06": 3.73, "HISS": 4.44, "TASK": 2.9, "r²SCAN": 2.76}, {"member": "in charge +1, 0.5 Å into the β-Ga₂O₃ from interface 2, β-Ga₂O₃(-201) over amorphous SiO₂; in charge −1, 1.1 Å into the amorphous SiO₂ from interface 2, β-Ga₂O₃(-201) over amorphous SiO₂ (started beside O186)", "note": "In HSE06's charge 0 the H is no atom or hydride, but still a proton on an anion, and each electron beyond charge +1 lies on the stack's own atoms beside it.", "HSE06": 4.11, "HISS": 4.82, "TASK": 3.33, "r²SCAN": 3.16}, {"member": "in charge +1, 0.5 Å into the β-Ga₂O₃ from interface 2, β-Ga₂O₃(-201) over amorphous SiO₂; in charge −1, 1.1 Å into the amorphous SiO₂ from interface 2, β-Ga₂O₃(-201) over amorphous SiO₂ (started beside O130)", "note": "In HSE06's charge 0 the H is no atom or hydride, but still a proton on an anion, and each electron beyond charge +1 lies on the stack's own atoms beside it.", "HSE06": 4.11, "HISS": 4.82, "TASK": 3.33, "r²SCAN": 3.16}, {"member": "in charge +1, 0.4 Å into the β-Ga₂O₃ from interface 2, β-Ga₂O₃(-201) over amorphous SiO₂; in charge −1, 0.9 Å into the amorphous SiO₂ from interface 2, β-Ga₂O₃(-201) over amorphous SiO₂ (started beside O148)", "note": "In charge −1 the atoms ended in different forms in HSE06 and r²SCAN, so part of their difference is one of structure. In HSE06's charge 0 the H is no atom or hydride, but still a proton on an anion, and each electron beyond charge +1 lies on the stack's own atoms beside it. A cell of twice the area moves HSE06's energy of charge +1 by +0.18 eV, so the values aren't converged to better than that.", "HSE06": 3.86, "HISS": 4.46, "TASK": 3.46, "r²SCAN": 2.91}, {"member": "in charge +1, 4.2 Å into the β-Ga₂O₃ from interface 2, β-Ga₂O₃(-201) over amorphous SiO₂; in charge −1, 4.6 Å into the β-Ga₂O₃ from interface 2, β-Ga₂O₃(-201) over amorphous SiO₂ (started beside O105)", "note": "In HSE06's charge 0 the H is no atom or hydride, but still a proton on an anion, and each electron beyond charge +1 lies on the stack's own atoms beside it.", "HSE06": 3.96, "HISS": 4.68, "TASK": 3.31, "r²SCAN": 3.03}, {"member": "in charge +1, 5.1 Å into the β-Ga₂O₃ from interface 2, β-Ga₂O₃(-201) over amorphous SiO₂; in charge −1, 4.6 Å into the β-Ga₂O₃ from interface 2, β-Ga₂O₃(-201) over amorphous SiO₂ (started beside O63)", "note": "In HSE06's charge 0 the H is no atom or hydride, but still a proton on an anion, and each electron beyond charge +1 lies on the stack's own atoms beside it.", "HSE06": 3.91, "HISS": 4.64, "TASK": 3.26, "r²SCAN": 2.98}], "agreement": {"margin": 0.05, "HISS against HSE06": {"on_each_member's_sign": {"agree": 7, "disagree": 0}, "on_each_pair's_order": {"agree": 17, "disagree": 0, "too_close_to_tell": 4}, "mean_difference": 0.684, "mean_absolute_difference_as_percent_of_the_mean_size": 17.7, "mean_absolute_difference_in_changes_between_members_as_percent_of_their_mean_size": 20.8}, "TASK against HSE06": {"on_each_member's_sign": {"agree": 7, "disagree": 0}, "on_each_pair's_order": {"agree": 13, "disagree": 3, "too_close_to_tell": 5}, "mean_difference": -0.697, "mean_absolute_difference_as_percent_of_the_mean_size": 18.0, "mean_absolute_difference_in_changes_between_members_as_percent_of_their_mean_size": 58.0}, "r²SCAN against HSE06": {"on_each_member's_sign": {"agree": 7, "disagree": 0}, "on_each_pair's_order": {"agree": 18, "disagree": 0, "too_close_to_tell": 3}, "mean_difference": -0.946, "mean_absolute_difference_as_percent_of_the_mean_size": 24.4, "mean_absolute_difference_in_changes_between_members_as_percent_of_their_mean_size": 5.8}}}, {"quantity": "the formation energy of charge +1, in eV, with atoms exchanged with their elements and the Fermi level at the valence edge of β-Ga₂O₃", "methods_and_checks": ["Plane-wave PAW DFT, with waves that fade out about a cutoff of 510 eV and end at 561, the one k-point (¼, ¼, ¼) and 0.01 eV of Gaussian smearing. The meta-GGA r²SCAN and the screened hybrid HSE06 each relaxed all the atoms, at a fixed lattice. Each cell is a periodic stack of 200 to 350 atoms or so, and a charge's images are corrected for in a model of layered dielectrics. Each charge has the lowest form that a search found near that site with the charge kept at the defect. Where a level lies outside the stack's gap, one of its charges is only metastable, and may lie several eV over a form that gives its carrier to the bands. A layer's band edges are calculated apart, in the same functional on a k-mesh, and lined up by the potential at its inner atoms. They are the bulk material's, and lack a thin layer's confinement, though a monolayer's are those of the lone sheet. A crystal's have r²SCAN's shift from spin–orbit coupling, which nothing else has, and a glass's lie in the tails of its bands. Against 10 measured levels of dangling bonds at Si and SiC under SiO₂, HSE06 was 0.58 eV off on average (28% of the gap). That failed our check, as it did no better between like cases than predicting no change. On Si its +1/0 levels were on average 0.31 eV too low (28%), and its 0/−1 levels 0.13 eV too high (12%). On SiC those of a C adatom over a second-layer C, which may not be the measured centre, were 2.01 eV too high (62%). Against 46 measured levels of main-group defects in bulk crystals, placed in the middle of such stacks' channels, HSE06 gave a value for 43, and was 0.13 eV off on average (7% of the gap). That missed our marks, but beat predicting no change between like cases. Against 24 measured levels of transition metals placed likewise, HSE06 was 0.18 eV off on average (13% of the gap). That passed our check. Against 9 measured levels in insulators, which are less surely assigned, HSE06 gave a value for 7, and was 0.54 eV off on average (8% of the insulator's calculated gap), mostly too low. That missed our marks, but beat predicting no change between like cases. Against 36 measured valence offsets at insulators, HSE06 was 0.73 eV off on average (36% of their size), mostly too low. That missed our marks, but beat predicting no change between like cases. HSE06's isotropic hyperfine couplings were a median of 22% from 9 measured ones. That missed our marks, but beat predicting no change between like cases. On amorphous SiO₂ on β-Ga₂O₃(-201): In HSE06 the clean stack has filled states on O up to 0.4 eV over the crystal's valence edge, which can take a hole from a defect."], "members": [{"member": "4.5 Å into the amorphous SiO₂ from interface 2, β-Ga₂O₃(-201) over amorphous SiO₂ (started beside O212)", "note": "In HSE06 these atoms have left their sites in the clean stack, by up to 2.0 Å: in charge −1, O210. The energies and levels of such a charge include that rearrangement. A cell of twice the area moves HSE06's energy of charge −1 by +0.28 eV, so the values aren't converged to better than that.", "HSE06": -2.8, "HISS": -3.44, "r²SCAN": -1.89}, {"member": "1.5 Å into the amorphous SiO₂ from interface 2, β-Ga₂O₃(-201) over amorphous SiO₂ (started beside O199)", "note": "In HSE06's charge 0 the H is no atom or hydride, but still a proton on an anion, and each electron beyond charge +1 lies on the stack's own atoms beside it.", "HSE06": -3.46, "HISS": -4.18, "r²SCAN": -2.49}, {"member": "0.4 Å into the β-Ga₂O₃ from interface 2, β-Ga₂O₃(-201) over amorphous SiO₂ (started beside O148)", "note": "In charge −1 the atoms ended in different forms in HSE06 and r²SCAN, so part of their difference is one of structure. In HSE06's charge 0 the H is no atom or hydride, but still a proton on an anion, and each electron beyond charge +1 lies on the stack's own atoms beside it. A cell of twice the area moves HSE06's energy of charge +1 by +0.18 eV, so the values aren't converged to better than that.", "HSE06": -3.7, "HISS": -4.25, "r²SCAN": -2.78}, {"member": "0.5 Å into the β-Ga₂O₃ from interface 2, β-Ga₂O₃(-201) over amorphous SiO₂ (started beside O186)", "note": "In HSE06's charge 0 the H is no atom or hydride, but still a proton on an anion, and each electron beyond charge +1 lies on the stack's own atoms beside it.", "HSE06": -4.22, "HISS": -4.95, "r²SCAN": -3.3}, {"member": "0.5 Å into the β-Ga₂O₃ from interface 2, β-Ga₂O₃(-201) over amorphous SiO₂ (started beside O130)", "note": "In HSE06's charge 0 the H is no atom or hydride, but still a proton on an anion, and each electron beyond charge +1 lies on the stack's own atoms beside it.", "HSE06": -4.23, "HISS": -4.95, "r²SCAN": -3.3}, {"member": "4.2 Å into the β-Ga₂O₃ from interface 2, β-Ga₂O₃(-201) over amorphous SiO₂ (started beside O105)", "note": "In HSE06's charge 0 the H is no atom or hydride, but still a proton on an anion, and each electron beyond charge +1 lies on the stack's own atoms beside it.", "HSE06": -2.83, "HISS": -3.49, "r²SCAN": -1.92}, {"member": "5.1 Å into the β-Ga₂O₃ from interface 2, β-Ga₂O₃(-201) over amorphous SiO₂ (started beside O63)", "note": "In HSE06's charge 0 the H is no atom or hydride, but still a proton on an anion, and each electron beyond charge +1 lies on the stack's own atoms beside it.", "HSE06": -2.73, "HISS": -3.42, "r²SCAN": -1.81}], "agreement": {"margin": 0.05, "all methods": {"on_each_member's_sign": {"agree": 7, "disagree": 0}, "on_each_pair's_order": {"agree": 18, "disagree": 0, "too_close_to_tell": 3}}, "HISS against HSE06": {"on_each_member's_sign": {"agree": 7, "disagree": 0}, "on_each_pair's_order": {"agree": 18, "disagree": 0, "too_close_to_tell": 3}, "mean_difference": -0.673, "mean_absolute_difference_as_percent_of_the_mean_size": 19.6, "mean_absolute_difference_in_changes_between_members_as_percent_of_their_mean_size": 9.3}, "r²SCAN against HSE06": {"on_each_member's_sign": {"agree": 7, "disagree": 0}, "on_each_pair's_order": {"agree": 19, "disagree": 0, "too_close_to_tell": 2}, "mean_difference": 0.926, "mean_absolute_difference_as_percent_of_the_mean_size": 27.0, "mean_absolute_difference_in_changes_between_members_as_percent_of_their_mean_size": 2.7}}}]}